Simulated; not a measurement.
{"formula": "ScPd6In5", "space_group": "Cmmm", "property": "optical response and colour of a metal", "method": {"name": "r²SCAN", "program": "dft", "known_error": "In our tests on 21 metals, its reflectance near 633 nm missed the measured one by 4 percentage points in the median, but by 19 to 28 in copper, TiN and AuAl₂, and in an earlier test by 38 in VN."}, "notes": ["The spectrum is that of independent particles, without local fields or spin–orbit coupling. The free electrons' damping isn't calculated, but taken as 0.1 eV. The transitions between bands are smeared by 0.1 eV, and their lifetimes, which would smooth peaks and dips, are left out.", "A reflectance is a flat surface's at normal incidence, and the colour is that of its mirror reflection in daylight. They and ε are means over polarisations. The film is free-standing and has that mean ε, and the sunlight is AM1.5G. The sphere is far smaller than the wavelength, and a value for a range is a mean over photon energy.", "The lowest plasmon is taken as the first energy at which ε₁ rises through zero with an ε₂ under 2, or under 5 if that zero is sharp. The strongest peak of energy loss can lie far higher. Over 8 eV ε₁ often grazes zero, so the plasmon can be many eV wide, and another zero could have counted. Its energy hasn't been tested against measurement."], "values": {"unscreened_plasma_energy_of_free_electrons_eV": 5.34, "least_unscreened_plasma_energy_over_polarisations_eV": 4.86, "polarisation_of_plasmon_and_onset": "along a", "lowest_plasmon_eV": 11.87, "interband_onset_eV": null, "reflectance_percent": {"450 nm": 49, "550 nm": 52, "633 nm": 53, "650 nm": 54}, "permittivity_at_633_nm": {"ε1": -3.8, "ε2": 13}, "interband_ε2": {"0.5 eV": 63, "0.75 eV": 47, "1 eV": 26, "1.25 eV": 14, "1.5 eV": 14, "2 eV": 13, "3 eV": 9.2, "5 eV": 7.6}, "plasmonic_quality_−ε1/ε2_at_633_nm": 0.29, "colour_CIELAB": {"L*": 77, "a*": 0, "b*": 3, "C*": 3}, "sunlight_absorbed_by_an_opaque_piece_percent": 36, "daylight_through_a_10_nm_film_percent": 32, "width_of_hyperbolic_range_eV": 0.0, "absorption_of_a_small_sphere_in_water_um2_per_um3": {"400 to 700 nm": 23, "700 to 1350 nm": 6.3}, "mean_interband_ε2_from_800_to_2500_nm": 29}, "structure": {"cell": {"a": 4.622, "b": 13.805, "c": 6.56}, "sites": [["Sc", "2a", 0, 0, 0], ["Pd", "4l", 0, 0.5, 0.2492], ["Pd", "8n", 0, 0.1669, 0.2492], ["In", "2d", 0, 0, 0.5], ["In", "4i", 0, 0.3355, 0], ["In", "4j", 0, 0.3351, 0.5]], "relaxed_in": "r²SCAN", "starting_structure": "a calculated one from the Alexandria database"}, "ground_state": {"method": "r²SCAN", "program": "dft", "energy_above_hull_meV_per_atom": 4, "magnetic_order": "none"}, "notes_on_the_results": {"notes": ["The free electrons' plasma energy is 5.34 eV (6.1 along a, 4.9 along b and 5.0 along c). The plasmon is given for light polarised along a, where the crystal conducts best. That polarisation's ε₁ first rises through zero at 3.70 eV, but with an ε₂ of 7.7 that is too damped to count as a plasmon. The lowest zero that is sharp, or has little loss, is the plasmon at 11.87 eV.", "For light polarised along a, the ε₂ of the transitions between bands is already over 1 at 0.3 eV, the lowest energy that is looked at, so no onset is given. A clear window, in which it stays under 1 just above the plasmon, is looked for only where the plasmon lies under 5 eV.", "At 633 nm, by axis, ε is −2.2 + 11i along a, −5.9 + 15i along b and −3.4 + 14i along c. Depending on the polarisation, it reflects 48% along a, 58% along b and 53% along c, a contrast of 10 points.", "The absorption of a small sphere of it in water has no strong, clear peak between 0.5 and 5 eV, but rises to 56 μm² per μm³ by 5 eV. The sphere's plasmon needs ε₁ near −3.5 and a small ε₂.", "From 3.19 eV to 3.52 eV, ε₁ is negative for one polarisation and positive for another, and that is the widest of several such stretches. But to count as hyperbolic it has to be larger in size than ε₂ in both, and no such range is 0.05 eV wide. Within that stretch it comes nearest at 3.36 eV, where ε is −1.2 + 9.4i along a, −1.3 + 7.9i along b and 0.86 + 8.7i along c."]}, "run_times": {"this_property": ["r²SCAN single point with independent-particle optics (12 atoms, 320 k-points, 80-point k-mesh for the optics, 191 bands, k·p interpolation between the k-points): 2.2 min on 4 vCPUs (AMD EPYC)."]}}